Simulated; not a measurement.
{"formula": "Rh2Pt", "space_group": "Immm", "property": "relaxed structure and formation energy", "method": {"name": "r²SCAN", "program": "dft", "known_error": "On alloys and other crystals with few anions or none in our tests, it missed measured formation enthalpies by 0.05 eV per atom and volumes by 1.5% on average. Its competing phases and elements may have used any of our builds. Put on one zero, their energies agreed within 0.13 meV per atom in nine of ten, but about one magnetic run in fifty ended in another state."}, "notes": ["A learned potential took the relaxation's first steps, and DFT finished it. No distortion of lower symmetry was looked for, except any that an order of spins or orbitals brings, so the crystal may be unstable against one.", "The values with spin–orbit coupling rest on a further run, with no atom moved. All the others leave it out.", "The hull is built from a list of measured and predicted phases of these elements, in the same method. Most of those were relaxed by a learned potential and then loosely by DFT, which in a few left the potential's cell as it was.", "In our tests the cohesive energies of 22 transition metals missed by 0.4 eV per atom on average, and a compound carries its elements' errors in proportion.", "The states at the Fermi level are averaged over about 0.1 eV.", "The formation energy is relative to fcc Rh and fcc Pt."], "values": {"formation_energy_eV_per_atom": -0.023, "energy_above_hull_meV_per_atom": 2, "cohesive_energy_eV_per_atom": 5.54, "band_gap_eV": 0.0, "states_at_fermi_level_per_eV_per_atom": 1.52, "unenhanced_sommerfeld_coefficient_mJ_per_K2_per_mol_of_atoms": 3.59, "density_g_per_cm3": 15.59, "volume_Å3_per_atom": 14.24, "magnetic_order": "none", "formation_energy_with_spin_orbit_eV_per_atom": -0.027, "band_gap_with_spin_orbit_eV": 0.0, "states_at_fermi_level_with_spin_orbit_per_eV_per_atom": 1.54, "dimensions_of_bonding": 3, "is_polar": false, "nearest_neighbours_Å": {"Rh–Rh": 2.7, "Rh–Pt": 2.71}, "neighbours": {"Rh": "7 Rh (4 at 2.70, 2 at 2.72 and 1 at 2.75 Å) and 5 Pt (1 at 2.71 and 4 at 2.73 Å) [cuboctahedron]", "Pt": "10 Rh (2 at 2.71 and 8 at 2.73 Å) and 2 Pt at 2.72 Å [cuboctahedron]"}, "lowest_mixture_of_other_formulas": [{"formula": "Rh3Pt", "space_group": "I4/mmm", "share_of_atoms": 0.667, "formation_energy_eV_per_atom": -0.023, "structure_is_from": "the Materials Project"}, {"formula": "RhPt", "space_group": "I4_1/amd", "share_of_atoms": 0.333, "formation_energy_eV_per_atom": -0.029, "structure_is_from": "Alexandria"}], "energy_above_that_mixture_meV_per_atom": 2}, "structure": {"cell": {"a": 2.72, "b": 3.844, "c": 8.168}, "sites": [["Rh", "4i", 0, 0, 0.3315], ["Pt", "2a", 0, 0, 0]], "relaxed_in": "r²SCAN", "before_relaxation": {"source": "a calculated one from the Alexandria database", "space_group": "Immm", "cell": {"a": 2.745, "b": 3.886, "c": 8.239}, "sites": [["Rh", "4i", 0, 0, 0.332], ["Pt", "2a", 0, 0, 0]]}}, "notes_on_the_results": {"notes": ["Another structure of this formula, one from OQMD in space group Pnma, lies 1 meV per atom above the crystal, which counts as a tie, and has nearly the same volume.", "No lower state came from starting with parallel or opposed spins. The first, coarse run had moments, which died in the relaxation."]}, "run_times": {"relaxation_and_ground_state": ["The learned potential PET-MAD, first guess at the structure, which DFT may not use (3 atoms): 12 s on 4 vCPUs (AMD EPYC).", "r²SCAN single point, 17 runs: from 7 s (3 atoms, 192 k-points, spin-polarised) to 36 s (6 atoms, 512 k-points, spin-polarised, light settings) on 4 vCPUs (Intel Xeon), summing to 5.6 min.", "r²SCAN relaxation, 2 runs (3 atoms, 960 k-points, spin-polarised): 30 s (5 steps) and 45 s (6 steps) on 4 vCPUs (Intel Xeon).", "r²SCAN relaxation (3 atoms, 4,608 k-points, 5 steps): 11 s on 16 vCPUs (AMD EPYC).", "r²SCAN single point with band energies (3 atoms, 1,080 k-points, bands at 711 k-points): 18 s on 4 vCPUs (Intel Xeon).", "r²SCAN single point with density of states (3 atoms, 3,087 k-points): 38 s on 4 vCPUs (Intel Xeon).", "r²SCAN+SOC single point with density of states (3 atoms, 3,087 k-points): 39 s on 16 vCPUs (Intel Xeon).", "Together these used 45 vCPU-minutes."]}}